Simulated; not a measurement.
{"property": "capture of carriers at a defect's level", "host": "SiGe, ordered as zinc blende (the real alloy is random)", "formula": "SiGe", "space_group": "F-43m", "defect": "a vacancy of Ge next to an interstitial H", "symbol": "v_Ge–H_i", "level": "(0/-1)", "series": ["Capture at the levels of v_Ge–H_i in SiGe, ordered as zinc blende (the real alloy is random)", "Capture at the (0/-1) level of v_Ge in SiGe, ordered as zinc blende (the real alloy is random), alone and with a neighbouring defect", "Capture at the (0/-1) level of H_i in SiGe, ordered as zinc blende (the real alloy is random), alone and with a neighbouring defect"], "method": "Every value is calculated by DFT, and not measured, in our plane-wave PAW DFT code. Each is under its method's name: the screened hybrid HSE06; DD-r²SCAN, which is r²SCAN with a share of 1/ε∞ = 0.081 of unscreened exact exchange; the middle-range hybrid HISS; or plain r²SCAN, whose gap is too narrow. The cell has 216 sites, on r²SCAN's lattice, with a shifted 2×2×2 k-mesh and smooth cutoffs centred on 480 eV (HSE06 and HISS) and 510 eV (DD-r²SCAN and r²SCAN). The defect's runs and the band edges take large frozen cores for Ge. Each charge's start came from a search of many sites, shapes and spins in r²SCAN and HSE06, on an earlier build. HSE06 relaxed those starts. To find two states that a downhill path joins, one charge's structure is then given the other charge and relaxed. Each method relaxed both states at those spins, and followed each along the line through the minima, with closed shells kept unpolarised. Lower electronic states were searched for at both minima's structures, and not at the other points. The points take a looser SCF tolerance than the default, which moved a test's energy by under 0.2 meV. Where the carrier leaves its orbital on the defect, the difference of the two curves is extended as a straight line. Levels have Kumagai and Oba's correction (Phys. Rev. B 89, 195205), and count from that method's own band edges. Cross-sections follow Alkauskas, Yan and Van de Walle (Phys. Rev. B 90, 075202), on each method's anharmonic curves. All take HSE06's electron–phonon coupling with the bands within 26 meV of the edge, uncorrected for the cell's charge, and a point charge's Sommerfeld factor at HSE06's harmonic mean mass. That analysis is by our own code. There is no spin–orbit coupling, dispersion term, vibrational entropy or narrowing of the gap by vibrations.", "lab_check": {"result": "This kind missed most of the marks that were set before it was compared with measurements. Only its levels passed. The figures are HSE06's, mostly for Si, Ge and GaN, and no gate oxide or silicon nitride was checked.", "levels": "Passed in HSE06 and DD-r²SCAN, and missed in the other two. 55 of 57 were found, and missed by 0.13 eV on average (10% of the gap), and by up to 0.67. DD-r²SCAN's missed by 0.13, HISS's by 0.18 and r²SCAN's by 0.28. Differences within a host missed by 0.14 eV, which is 90% of their mean size, though those over 0.2 eV had the right sign in 93% of pairs. The only three in oxides (Ga₂O₃ and ZnO) were all about 0.4 eV too shallow (34 to 71% of their depth). HSE06's gaps of GaN and AlN are 8% too narrow, and the other hybrids' 5 to 16% too wide. Oxides' gaps may be further off.", "relaxation_energies": "Missed. 20 were too large by 0.17 eV on average (53% of the measured mean), as an offset and not a factor, and the other hybrids' were larger still. In GaN about 0.07 eV of that comes from how the measured ones are defined. Changes within a host were good to 28%, and those over 0.1 eV had the right sign in 96% of pairs. Ten phonon energies were 37% too low, largely as they leave out the ions beyond the cell.", "light": "Missed. All 16 energies were too low, by 0.45 eV on average (17%; DD-r²SCAN's missed by 12% and HISS's by 11%) and by up to 1.3 in ZnO, though changes over 0.2 eV within a host all had the right sign. Ten widths in GaN were within 11% on average, but their order was unreliable.", "cross_sections": "Missed badly. 30 of 44 got a value. The 16 that release under three times their relaxation energy were off by a median factor of 10, and by up to 10⁵. The other 14 were off by a median factor of about 6,000, and by up to 10¹⁰ or more, nearly all too low, as were all 7 at attractive centres.", "barriers": "Missed. The cross-sections' own had a value for only 11, which missed by 0.02 eV on average, or as much as their size. Of the 16 classical barriers on the curves, 8 were under 0.1 eV, and the rest were 0.12 to 2.3 eV. So a high barrier or a small cross-section here doesn't show that the real capture is slow."}, "known_error": "A random sample, of 69 levels of 25 defects, was repeated in HSE06 in a cell about twice as large, at one k-point. In gaps over 2 eV the levels moved by 0.3% of the gap on average, the relaxation energies by 1.5% of their mean and the barriers by 5% of theirs. In narrower gaps those were 1.3%, 7% and 27%, the last mostly in a few cases. Cross-sections typically moved under twofold, but at worst by over 10⁵ (in Ge). By the later, fuller set of those repeats, about one in nine distances between the minima, and one in seven Huang–Rhys factors, moved by 10% or more. Searching 26 crossings in all coordinates changed their barriers by about 20% of their mean, and lowered 5 by over 0.1 eV. In a small cell, VASP's HSE06 repeated 172 sums of the two relaxation energies to 0.3% of their mean in the wider gaps, and to 0.5% in the narrower. In one more it ended in another electronic state, and was 55% higher. A barrier that rests on an extended curve is rough. Searching 61 defects again, with three times the random moves, found a lower state at 7 of their 183 stable charges (4%).", "definitions": "Q is the mass-weighted distance along the straight line from the higher charge's minimum (x = 0) to the lower's (x = 1). A charge's relaxation energy is its energy at the other's structure above its own minimum. Its phonon energy is from the cell's curvature along Q about that minimum, and its Huang–Rhys factor counts the phonons in its relaxation. A barrier on the curves is the least classical energy at which the two states meet, with the carrier at its band's edge. Tunnelling or a crossing off the line can make a real activation energy far lower, and a repulsive centre's field adds to it. Marcus's is (released − λ)²/4λ, for the mean relaxation energy λ, where the two are within twofold. A capture is inverted if it releases more than the final charge's relaxation energy. Light's energies are vertical ones, between the level and that band's edge. They're given where they lie in the gap and both charges keep the carrier on the defect, and don't show that it glows. A width is at half height, for a Gaussian. It takes one vibration along the line for all those in the cell, and so is narrower than they would give wherever soft and stiff ones both take part. A cross-section is for direct capture by many phonons alone, into one final structure, and is the coefficient over √(3kT/m), with the density-of-states mass. It leaves out capture through excited or hydrogen-like states, other vibrations, Auger capture and light, so a real one can be far larger. The carrier is taken to be in its band, though many oxides trap holes by themselves. A host's atom between the sites, with an empty site beside it, has sometimes just swung aside by about 1 Å, with its bonds whole. A small v is a vacancy.", "notes_with_values_in_HSE06_unless_they_name_another_method": ["Some of these results are doubtful; see the notes after them."], "band_gap_eV": {"HSE06": 1.09, "DD-r²SCAN": 1.1, "HISS": 1.35, "r²SCAN": 0.77}, "level_above_valence_band_eV": {"HSE06": 0.45, "DD-r²SCAN": 0.5, "HISS": 0.81, "r²SCAN": 0.29}, "distance_between_the_minima_u½Å": {"HSE06": 5.54, "DD-r²SCAN": 5.44, "HISS": 5.58, "r²SCAN": 5.3}, "longest_move_of_an_atom_Å": {"HSE06": 0.5, "DD-r²SCAN": 0.51, "HISS": 0.5, "r²SCAN": 0.51}, "states": [{"charge": 0, "net_spin_μB": 1, "structure_in_HSE06": "One H lies between the sites, with 1 Si at 1.49 Å. A 4-fold site of Ge is empty, 1.09 Å from the H.", "relaxation_is_a_rough_one_from_an_extended_curve_in": "HSE06, DD-r²SCAN and r²SCAN", "relaxation_energy_eV": {"HSE06": 0.26, "DD-r²SCAN": 0.29, "HISS": 0.43, "r²SCAN": 0.25}, "phonon_energy_meV": {"HSE06": 13, "DD-r²SCAN": 14, "HISS": 15, "r²SCAN": 13}, "Huang_Rhys_factor": {"HSE06": 20.0, "DD-r²SCAN": 21.0, "HISS": 28.0, "r²SCAN": 20.0}}, {"charge": -1, "net_spin_μB": 0, "structure_in_HSE06": "One H lies between the sites, with 1 Si at 1.49 Å. A 4-fold site of Ge is empty, 1.12 Å from the H.", "relaxation_energy_eV": {"HSE06": 0.35, "DD-r²SCAN": 0.35, "HISS": 0.34, "r²SCAN": 0.29}, "phonon_energy_meV": {"HSE06": 15, "DD-r²SCAN": 14, "HISS": 14, "r²SCAN": 14}, "Huang_Rhys_factor": {"HSE06": 23.0, "DD-r²SCAN": 25.0, "HISS": 25.0, "r²SCAN": 21.0}}], "electron_capture": {"reaction": "v_Ge–H_i(0) + e⁻ → v_Ge–H_i(-1)", "centre": "neutral", "energy_released_eV": {"HSE06": 0.64, "DD-r²SCAN": 0.6, "HISS": 0.55, "r²SCAN": 0.48}, "barrier_rests_on_an_extended_curve_in": "DD-r²SCAN and r²SCAN", "barrier_on_the_curves_eV": {"HSE06": "not found, as the level stops moving", "DD-r²SCAN": 0.07, "HISS": 0.75, "r²SCAN": 0.03}, "Marcus's_barrier_eV": {"HSE06": 0.1, "DD-r²SCAN": 0.06, "HISS": 0.02, "r²SCAN": 0.04}, "emitted_light_eV": {"HSE06": 0.29, "DD-r²SCAN": 0.25, "HISS": 0.2, "r²SCAN": 0.2}, "its_width_at_0_K_eV": {"HSE06": 0.07, "HISS": 0.08}, "absorbed_light_that_frees_the_carrier_eV": {"HISS": 0.98}, "doubts_on_the_cross_section": "The coupling is that of one of several orbitals of nearly the same energy, so the carrier's own may differ.", "direct_multiphonon_cross_section_at_300_K_cm²": {"DD-r²SCAN": 4.7e-16, "HISS": 2.4e-19, "r²SCAN": 9.6e-16}, "its_range_among_the_hybrids_in_decades": 3.3, "in_HSE06": {"coupling_eV_per_u½Å": 0.016, "coupling_taken_at": "v_Ge–H_i(0)", "Sommerfeld_factor_at_300_K": 1.0}}, "hole_capture": {"reaction": "v_Ge–H_i(-1) + h⁺ → v_Ge–H_i(0)", "centre": "attractive", "energy_released_eV": {"HSE06": 0.45, "DD-r²SCAN": 0.5, "HISS": 0.81, "r²SCAN": 0.29}, "barrier_rests_on_an_extended_curve_in": "HSE06, DD-r²SCAN, HISS and r²SCAN", "barrier_on_the_curves_eV": {"HSE06": "0.0 to 0.2, by where the extension begins", "DD-r²SCAN": "0.0 to 0.2, by where the extension begins", "HISS": "0.3 to 1.6, by where the extension begins", "r²SCAN": 0.0}, "Marcus's_barrier_eV": {"HSE06": 0.02, "DD-r²SCAN": 0.02, "HISS": 0.11, "r²SCAN": 0.0}, "emitted_light_eV": {"HISS": 0.37}, "its_width_at_0_K_eV": {"HISS": 0.07}, "absorbed_light_that_frees_the_carrier_eV": {"HSE06": 0.8, "DD-r²SCAN": 0.85, "HISS": 1.15, "r²SCAN": 0.58}, "doubts_on_the_cross_section": "An attractive centre often captures much faster through its hydrogen-like states. A value over 9.2e-14 cm² passes what s-wave scattering allows at 300 K, so it only shows that the capture is very fast.", "direct_multiphonon_cross_section_at_300_K_cm²": {"r²SCAN": 5.9e-13}, "in_HSE06": {"coupling_eV_per_u½Å": 0.017, "coupling_taken_at": "v_Ge–H_i(0)", "Sommerfeld_factor_at_300_K": 5.4}}, "agreement_between_methods": {"the_level_lies": {"in the gap's lower half": "HSE06, DD-r²SCAN and r²SCAN", "in the gap's upper half": "HISS"}, "the_electron's_capture_is": {"inverted": "HSE06, DD-r²SCAN, HISS and r²SCAN"}, "the_hole's_capture_is": {"inverted": "HSE06, DD-r²SCAN, HISS and r²SCAN"}, "range_of_λ_among_the_hybrids_as_percent_of_its_mean": 25}, "atoms_in_HSE06": {"orbital_that_takes_the_carrier": "By Löwdin's projections at x = 0.4 and one k-point, which can make like atoms differ, it has 39% on Si4 (mostly p) and 7% on Si3 (mostly p), and 12% on the half of the atoms that is furthest from the defect.", "bonds_and_near_distances_that_change_most_Å_from_0_to_-1": ["Si4–Si2 3.686 → 2.772", "Ge2–Si2 2.433 → 2.631", "Si1–Si2 3.889 → 3.700", "Si3–Si2 2.908 → 2.771", "Ge4–Si4 2.397 → 2.529", "Ge1–Si2 2.565 → 2.631", "Ge2–Si5 2.423 → 2.481", "Ge4–Si6 2.410 → 2.468", "Ge3–Si2 2.410 → 2.451"], "shortest_distances_between_a_vacancy's_neighbours_Å": ["Si–Si 2.91 → 2.77 (3.92 in the perfect crystal)", "Si–Si 3.69 → 2.77 (3.92 in the perfect crystal)", "Si–Si 3.69 → 3.57 (3.92 in the perfect crystal)", "Si–Si 3.89 → 3.70 (3.92 in the perfect crystal)", "Si–Si 3.89 → 3.94 (3.92 in the perfect crystal)", "Si–Si 4.06 → 3.94 (3.92 in the perfect crystal)"], "columns": "atom | place at x = 0, in Å from the defect's middle | move to x = 1, in Å | moments at x = 0 and 1, in μB", "nearest_atoms": ["H1 | -0.36 -0.29 0.29 | 0.04 0.01 0.11 | 0.02 0.00", "Si1 | -1.15 -1.18 1.18 | 0.00 -0.02 0.04 | 0.01 0.00", "Si2 | 1.77 -0.71 -1.34 | -0.37 0.34 0.02 | 0.03 0.00", "Si3 | 1.77 1.35 0.71 | 0.03 0.02 0.08 | 0.03 0.00", "Si4 | -1.00 1.69 -1.69 | 0.28 -0.32 -0.04 | 0.46 0.00", "Ge1 | 0.39 -2.27 -2.85 | -0.01 0.03 -0.03 | 0.00 0.00", "Ge2 | 3.12 -2.41 -0.26 | -0.18 0.18 -0.05 | 0.02 0.00", "Ge3 | 3.15 0.34 -3.02 | -0.10 0.05 0.04 | 0.00 0.00", "Ge4 | -2.42 3.04 -0.30 | 0.19 -0.18 -0.06 | 0.04 0.00", "Si5 | 4.50 -3.83 -1.66 | -0.09 0.08 0.04 | 0.01 0.00", "Si6 | -3.81 4.45 -1.69 | 0.10 -0.10 0.01 | 0.04 0.00"]}, "curves_in_HSE06": {"columns": "x | Q in u½Å | the cell's energy in eV above its own minimum, of v_Ge–H_i(0) | of v_Ge–H_i(-1). Brackets mark a point that the curve leaves out, as one charge's electrons are changing their state there or before it, and a dash one that wasn't obtained.", "points": ["-1.68 | -9.31 | 2.601 | (3.248)", "-1.26 | -6.98 | 1.408 | 1.979", "-0.86 | -4.77 | 0.619 | 1.127", "-0.51 | -2.85 | 0.205 | 0.663", "0.00 | 0.00 | 0.000 | 0.349", "0.20 | 1.11 | 0.023 | 0.256", "0.40 | 2.21 | 0.078 | 0.165", "0.60 | 3.32 | 0.141 | 0.086", "0.80 | 4.43 | 0.192 | 0.026", "1.00 | 5.54 | (0.239) | 0.000", "1.49 | 8.25 | (0.689) | 0.373", "1.59 | 8.81 | (0.948) | 0.625", "1.79 | 9.89 | (1.808) | 1.476", "1.94 | 10.76 | (3.033) | 2.698"]}, "host_crystal": {"primitive_cell_Å": ["2.7734 -2.7734 0.0000", "-2.7734 0.0000 -2.7734", "2.7734 2.7734 0.0000"], "supercell_matrix": [[3, 6, 3], [3, 0, 3], [3, 0, -3]], "nearest_image_Å": 16.6, "means_over_directions_in_HSE06": {"optical_permittivity": 12.37, "static_permittivity": 12.4}, "masses_of_one_band_and_valley_in_HSE06": {"electron": {"density_of_states": 0.33, "harmonic_mean": 0.26}, "hole": {"density_of_states": 0.46, "harmonic_mean": 0.16}}}, "notes_on_the_results": {"notes_with_values_in_HSE06_unless_they_name_another_method": ["The search for starts, in HSE06 or r²SCAN, met a state well under its own lowest v_Ge–H_i(0), at this charge or another, in which the host had rearranged further or another defect had formed. That state wasn't taken as a start.", "The search for starts, in HSE06 or r²SCAN, met a state well under its own lowest v_Ge–H_i(-1), at this charge or another, in which the host had rearranged further or another defect had formed. That state wasn't taken as a start.", "In the search for starts v_Ge–H_i(-1) had another spin within 0.1 eV, so its spin is undecided.", "At the other charge's structure v_Ge–H_i(-1) has a lower electronic state than the one whose values are given: by 0.15 eV in DD-r²SCAN (net spin 2 μB) and 0.06 eV in r²SCAN (net spin 2 μB).", "In HSE06 the level stops moving along the line before it reaches the conduction band. An excited state, which an extended curve may follow, or other motions could still take it there, so this doesn't show that electrons are captured slowly.", "In DD-r²SCAN and r²SCAN the carrier changes its orbital on the defect between the minima. The curves keep to one orbital, so barriers beyond that change are less sure."]}, "run_times": ["HSE06 relaxation and search for lower electronic states in our DFT code, 3 runs (216 atoms): 50 to 90 s each on one H100.", "HSE06 in our DFT code: both charges' relaxations, the points of both curves, and the searches for lower electronic states (216 atoms): 702 s on one H100.", "HSE06 relaxation of the perfect supercell, and band edges in the primitive cell, in our DFT code (216 atoms): 21 s on one H200.", "HSE06 electron–phonon couplings with the band edges in our DFT code (216 atoms): 606 s on one H100.", "DD-r²SCAN in our DFT code: both charges' relaxations, the points of both curves, and the searches for lower electronic states (216 atoms): 982 s on one H100.", "DD-r²SCAN relaxation of the perfect supercell, and band edges in the primitive cell, in our DFT code (216 atoms): 23 s on one H200.", "HISS in our DFT code: both charges' relaxations, the points of both curves, and the searches for lower electronic states (216 atoms): 715 s on one H100.", "HISS relaxation of the perfect supercell, and band edges in the primitive cell, in our DFT code (216 atoms): 36 s on one H200.", "r²SCAN in our DFT code: both charges' relaxations, the points of both curves, and the searches for lower electronic states (216 atoms): 5,557 s on 32 vCPUs (Intel Xeon).", "r²SCAN relaxation of the perfect supercell, and band edges in the primitive cell, in our DFT code (216 atoms): 63 s on 32 vCPUs (AMD EPYC)."]}